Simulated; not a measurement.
{"formula": "BaCa2Ag2", "space_group": "Cmc2_1", "property": "Bader charges", "method": {"name": "r²SCAN, with Bader's analysis of the density", "program": "our DFT code", "known_error": "In our tests on over 100 crystals, our DFT code's and VASP's mean charges of an element differed by 0.01 e in the median, and by about 0.3 e at most, in perchlorates, where our DFT code's match a calculation with all the electrons."}, "notes": ["Sites are numbered by element in the order of the structure's list, and are given only where an element's atoms differ by 0.05 e or more.", "A Bader charge is not an oxidation state: in a salt it's usually smaller, and in an alloy it also counts how the atoms share the space.", "Our own script averages the atoms' charges, and gives any maximum of the density on a bond between two like atoms of a non-metal or metalloid to those atoms.", "Electrons between the atoms, as in an electride, count as an atom's unless the density has a maximum there."], "values": {"mean_charges_e": {"Ba": 1.12, "Ca": 1.2, "Ag": -1.76}, "charges_of_unlike_sites_e": {"Ag1": -1.88, "Ag2": -1.64}, "mean_basin_volumes_Å3": {"Ba": 34.4, "Ca": 19.4, "Ag": 47.8}}, "structure": {"cell": {"a": 4.518, "b": 15.14, "c": 9.869}, "sites": [["Ba", "4a", 0, 0.0911, 0], ["Ca", "4a", 0, 0.187, 0.3764], ["Ca", "4a", 0, 0.3852, 0.1467], ["Ag", "4a", 0, 0.2611, 0.6769], ["Ag", "4a", 0, 0.4403, 0.814]], "relaxed_in": "r²SCAN", "starting_structure": "a calculated one from the Alexandria database"}, "ground_state": {"method": "r²SCAN", "program": "our DFT code", "energy_above_hull_meV_per_atom": 56, "magnetic_order": "none"}, "run_times": {"this_property": ["Our DFT code, r²SCAN single point with Bader charges (10 atoms, 288 k-points): 67 s on 4 vCPUs (AMD EPYC)."]}}